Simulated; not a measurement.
{"formula": "Y3Ga3Ge2", "space_group": "Cmcm", "property": "Bader charges", "method": {"name": "r²SCAN, with Bader's analysis of the density", "program": "our DFT code", "known_error": "In our tests on over 100 crystals, our DFT code's and VASP's mean charges of an element differed by 0.01 e in the median, and by about 0.3 e at most, in perchlorates, where our DFT code's match a calculation with all the electrons."}, "notes": ["Sites are numbered by element in the order of the structure's list, and are given only where an element's atoms differ by 0.05 e or more.", "A Bader charge is not an oxidation state: in a salt it's usually smaller, and in an alloy it also counts how the atoms share the space.", "Our own script averages the atoms' charges, and gives any maximum of the density on a bond between two like atoms of a non-metal or metalloid to those atoms.", "Electrons between the atoms, as in an electride, count as an atom's unless the density has a maximum there."], "values": {"mean_charges_e": {"Y": 1.58, "Ga": -0.72, "Ge": -1.3}, "charges_of_unlike_sites_e": {"Y1": 1.53, "Y2": 1.6, "Ga1": -0.88, "Ga2": -0.64}, "mean_basin_volumes_Å3": {"Y": 17.1, "Ga": 23.0, "Ge": 25.9}}, "structure": {"cell": {"a": 4.057, "b": 11.017, "c": 15.405}, "sites": [["Y", "4c", 0, 0.0742, 0.25], ["Y", "8f", 0, 0.3585, 0.0917], ["Ga", "4c", 0, 0.811, 0.25], ["Ga", "8f", 0, 0.0641, 0.0608], ["Ge", "8f", 0, 0.3411, 0.6196]], "relaxed_in": "r²SCAN", "starting_structure": "a calculated one from the Alexandria database"}, "ground_state": {"method": "r²SCAN", "program": "our DFT code", "energy_above_hull_meV_per_atom": 70, "magnetic_order": "none"}, "run_times": {"this_property": ["Our DFT code, r²SCAN single point with Bader charges (16 atoms, 288 k-points): 22 s on 16 vCPUs (AMD EPYC)."]}}